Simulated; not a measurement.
{"formula": "NiMnO2(OH)", "space_group": "Cmc2_1", "property": "dielectric response", "method": {"name": "r²SCAN+U (U = 2.4 eV on Ni and 1.7 eV on Mn) finite displacements for the vibrations and the Born charges, by forces and Berry phases, and HSE06 perturbation theory for the electronic permittivity, at 0 K, in its magnetic order and averaged over that order's domains", "program": "dft", "known_error": "In our tests of this method on magnetic insulators in which HSE06 gave a value, most of them with a U, the electronic permittivity was typically 5% from the measured one (12 crystals, whose mean errors reached 10%), and the static one typically 7% (15, many measured at room temperature, whose mean errors reached 21%), but no tested crystal was molecular or hydrogen-bonded."}, "notes": ["Perturbation theory here doesn't take r²SCAN with spin, so the electronic permittivity is HSE06's, on the same structure.", "Harmonic stretches of bonds to H lie several per cent above the real ones.", "Any group that turns in the real crystal, and would add to the static permittivity, is held here in one orientation.", "The indices and the reflectance, at normal incidence, hold well below the gap and above the vibrations, and the polarisability is by Clausius and Mossotti's relation. A single permittivity is a mean over directions, and the single index and the reflectance follow from the mean electronic permittivity. The principal indices are listed lowest first, and the birefringence is their spread.", "Tensors have x along a and y in the plane of a and b, and a Born tensor is that of the atom at its site's listed position, with a row for each direction of the field. An element's sites are numbered in the structure's order.", "The listed frequencies are harmonic, at Γ and transverse, with each degenerate set given once. Stability away from Γ wasn't calculated.", "The static permittivity is for a cell that keeps its shape, so it leaves out any part from a piezoelectric strain.", "The remaining notes are on the crystal's structure and ground state.", "In our tests on oxides, the gap in r²SCAN with a U missed measured ones by 0.5 eV on average, and was about as often too wide as too narrow.", "r²SCAN+U can choose the wrong magnetic order, or give one to a crystal that really has none."], "caution": "The crystal's structure or ground state is in some doubt; see the notes after the results.", "values": {"static_permittivity": 8.99, "electronic_permittivity": 4.39, "ionic_permittivity": 4.6, "refractive_index": 2.09, "principal_refractive_indices": [1.962, 2.081, 2.233], "birefringence": 0.271, "reflectance_below_the_gap": 0.125, "electronic_polarisability_Å3_per_formula_unit": 7.01, "static_permittivity_tensor": [[10.2, 0, 0], [0, 8.04, 0], [0, 0, 8.71]], "electronic_permittivity_tensor": [[4.99, 0, 0], [0, 4.33, 0], [0, 0, 3.85]], "born_charges_e": [{"site": "Ni", "mean": 2.08, "tensor": [[1.9, 0, 0], [0, 2.07, -0.31], [0, 0.03, 2.27]]}, {"site": "Mn", "mean": 2.97, "tensor": [[4.49, 0, 0], [0, 2.34, 0.07], [0, -0.09, 2.08]]}, {"site": "O1", "mean": -1.94, "tensor": [[-2.28, 0, 0], [0, -2.27, 0.02], [0, -0.06, -1.27]]}, {"site": "O2", "mean": -2.11, "tensor": [[-2.56, 0, 0], [0, -1.99, -0.29], [0, -0.28, -1.78]]}, {"site": "O3", "mean": -1.75, "tensor": [[-1.72, 0, 0], [0, -1.92, 0.13], [0, 0.06, -1.63]]}, {"site": "H", "mean": 0.76, "tensor": [[0.17, 0, 0], [0, 1.77, -0.32], [0, -0.19, 0.33]]}], "infrared_active_frequencies_cm-1": [108, 128, 170, 207, 211, 231, 269, 316, 342, 376, 377, 384, 398, 438, 451, 456, 492, 516, 582, 618, 656, 669, 1094, 1163, 1169, 2911, 2969], "permittivity_that_each_adds": [0.16, 0.01, 0.01, 0.01, 0.0, 0.35, 0.61, 0.01, 0.06, 0.42, 0.14, 0.56, 0.34, 0.01, 0.19, 0.0, 0.09, 0.97, 0.03, 0.47, 0.01, 0.0, 0.02, 0.0, 0.03, 0.12, 0.0], "other_optical_frequencies_cm-1": [134, 183, 333, 446, 512, 1088], "highest_polar_longitudinal_frequency_cm-1": 3030}, "structure": {"cell": {"a": 2.866, "b": 14.623, "c": 5.281}, "sites": [["Ni", "4a", 0, 0.0015, 0], ["Mn", "4a", 0, 0.3058, 0.2631], ["O", "4a", 0, 0.1059, 0.7443], ["O", "4a", 0, 0.2735, 0.8611], ["O", "4a", 0, 0.4481, 0.7519], ["H", "4a", 0, 0.38, 0.7771]], "relaxed_in": "r²SCAN+U (U = 2.4 eV on Ni and 1.7 eV on Mn)", "starting_structure": "a calculated one from the Materials Cloud three-dimensional crystals database, as copied in the data set Massive Atomic Diversity"}, "ground_state": {"method": "r²SCAN+U", "program": "dft", "energy_above_hull_meV_per_atom": 0, "magnetic_order": "antiferromagnetic"}, "notes_on_the_results": {"notes": ["Of the 4.60 that the ions add to the mean permittivity, 0.97 comes from the vibration at 516 cm⁻¹ (kinetic energy 74% O and 26% Mn), 0.61 from that at 269 cm⁻¹ (53% O and 42% Mn) and 0.56 from that at 384 cm⁻¹ (76% O and 20% Ni). The lowest vibration that adds 0.1 or more is at 108 cm⁻¹ (39% O, 31% Ni and 30% Mn), and adds 0.16. The polar vibrations' mean frequency, weighted by what each adds and taken over inverse squares, is 315 cm⁻¹.", "The lowest optical vibration's kinetic energy is 39% O, 31% Ni and 30% Mn, and the highest one's 93% H.", "For comparison, the crystal was relaxed again and calculated wholly in PBEsol, with a U of 3.9 eV on Mn and 6.2 eV on Ni. Its volume there is 0.3% smaller. Its gap on the k-mesh is then 2.10 eV. That gives a mean electronic permittivity of 5.04 and a static one of 9.75, with the lowest vibration at 110 cm⁻¹. That relaxation, and any run in PBEsol with phonons or Berry phases, count in this record's times, but not in its values.", "The remaining notes are on the crystal's structure and ground state.", "In its magnetic order, a distortion shifts atoms by up to 0.01 Å, which is averaged out in the structure that is given."]}, "run_times": {"this_property": ["r²SCAN+U finite-difference Γ-point phonons with their ground state (24 atoms, 72 k-points, spin-polarised): 16 min on 16 vCPUs (Intel Xeon).", "r²SCAN+U single point with Berry-phase polarisation, 37 runs (24 atoms, 120 k-points, spin-polarised): 29 to 94 s each on 16 vCPUs, summing to 36 min.", "HSE06 single point (24 atoms, 24 k-points, spin-polarised): 4.7 min on 16 vCPUs (Intel Xeon).", "HSE06 DFPT permittivity and Born charges with their ground state (24 atoms, 24 k-points, further k-points of its own for the field's response, spin-polarised): 5.1 min on 32 vCPUs (Intel Xeon).", "PBEsol+U single point, 4 runs (24 atoms, spin-polarised): from 12 s (24 k-points, light settings) to 24 s (48 k-points) on 4 vCPUs (AMD EPYC), summing to 72 s.", "PBEsol+U single point (24 atoms, 180 k-points, spin-polarised): 24 s on 16 vCPUs (AMD EPYC).", "PBEsol+U search for the lowest filling of the orbitals, 2 runs (24 atoms, 12 k-points, spin-polarised, light settings): 14 to 16 s each on 4 vCPUs (AMD EPYC).", "PBEsol+U relaxation (24 atoms, 48 k-points, spin-polarised, 7 steps): 18 s on 16 vCPUs (AMD EPYC).", "PBEsol+U single point with band energies, 2 runs (24 atoms, 180 k-points, spin-polarised): 31 s (bands at 24 k-points) and 41 s (bands at 101 k-points) on 16 vCPUs (AMD EPYC).", "PBEsol+U DFPT Γ-point phonons, permittivity and Born charges with their ground state (24 atoms, 72 k-points, further k-points of its own for the field's response, spin-polarised): 8.2 min on 16 vCPUs (Intel Xeon).", "Together these used 21 vCPU-hours."]}}